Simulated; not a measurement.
{"step": "P2* → 2 P*", "face": "CoSi₂(111)", "about": "Part of a survey of atoms and small clusters of C, B, Si and P, some with N or O, which a precursor or co-reactant might leave in the thermal atomic layer deposition of CoSi2 on itself. The slab was cut from the crystal at rev-vdW-DF2's lattice (a = 5.349 Å), and is 10.7 Å thick, with its lowest 50% of atoms held and Si outermost. In rev-vdW-DF2 it had the lowest surface energy of 18 endings of 9 low-index faces that aren't polar, each in its smallest cell, at chemical potentials midway between those of the film's equilibria with its two neighbouring solids. In rev-vdW-DF2's tests of this slab with Cl, CO and an adatom, a finer k-mesh than the energies' moved an energy of adsorption by up to 0.02 eV (1.6%), a wider cell (where the site was the same) by 0.01 eV (1.2%), and more held layers by 0.09 eV (7.5%), where the percentages are of those energies' mean size.", "method": "Plane-wave PAW DFT in our DFT code. rev-vdW-DF2 made the structures and vibrations, from starts that learned potentials proposed, and r²SCAN+rVV10, optB88-vdW and RPBE are single points on those structures. optB88-vdW is close kin to rev-vdW-DF2, so their agreement shows little, and RPBE has no dispersion, so it binds large fragments too weakly. A star marks what is adsorbed. Each fragment is alone in its cell on a clean face, where a film that grows is crowded and rough. Energies are electronic, with no zero-point energy unless they say so. The slab is Co36Si72, with its lowest 54 atoms held, in a cell of 1.12 nm² by 25 Å, with a dipole correction. Its k-mesh is 2×2 shifted for structures and 3×3 shifted for energies, which are extrapolated from a Gaussian smearing of 0.2 eV. Each energy had a search for lower electronic states. rev-vdW-DF2's also tested for a magnet, and the other methods have spin only where it found one. Wavenumbers are with the slab held still, so by the reduced mass the stretch of a bond to one of its atoms is too low, by up to about half where that atom is much the lighter. Reactants and products are each at their lowest found, and apart, from runs that aren't among those timed here. Atoms count as bonded within 1.22 times the sum of their covalent radii plus 0.1 Å, and hollows of different stacking aren't told apart.", "search": "The learned potential PET-MAD began 18 scans and 40 guesses with the bonds half made, and refined the lowest, which it also tried at 24 other places. Another learned potential climbed from 32 copies of the lowest tops. DFT tried 1 of the lowest paths, and a lower one may exist. Moves between sites and conformers are taken to be faster than the step. One calculator jumped between all these structures, which is the likely cause of any warning on its trajectory's energy.", "known_errors": ["Against 15 barriers of small molecules on Ru, Rh, Ir and NiAl, derived from measurements (three are those of functionals that match molecular beams, one of them RPBE), the mean absolute error was 0.41 eV (46% of the mean size) in rev-vdW-DF2, 0.50 (55%) in r²SCAN+rVV10, 0.35 (39%) in optB88-vdW and 0.16 (18%) in RPBE. On average rev-vdW-DF2 put the 7 from the gas 0.56 eV (77%) too low, the 5 splittings on the surface 0.29 eV (31%) too low and the 3 recombinations 0.28 eV (22%) too high. In rev-vdW-DF2, 29 differences between them of over 0.2 eV (0.87 on average) were 58% off, and 86% had the right sign. So rev-vdW-DF2 missed our pass mark (0.2 eV and 25%, with differences under 50% off and 85% right in sign). RPBE met it. Trends between faces are barely tested. No measured case had a halogen, a precursor or a large ligand, or was on Mo or a silicide.", "No measured case had B, Si, P, a bare cluster or a C–C scission, and the error in an energy of formation grows with each atom.", "A random 162 steps were searched again on PET-MAD alone, about three times as hard and from another seed. In rev-vdW-DF2 its top was over 0.1 eV lower (about 14% of a typical barrier) in 24, and that much higher in 11. Only 10 of the lower ones were converged saddles that lead to the products, and those were at most 0.5 eV lower.", "As a test of the program alone, VASP made r²SCAN+rVV10 single points on the same structures for 1099 steps of smaller fragments without spin. Its barriers differed from our DFT code's by a mean 0.004 eV (0.6% of their mean size), and by at most 0.03."], "outcome": "The top is a saddle that was converged on DFT's forces, with a negative curvature along its mode. DFT relaxations from its two sides gave the structures before and after it. Those could stop at 0.05 eV/Å, so either may be a shelf and no true minimum.", "top_above_the_reactants_eV": {"rev-vdW-DF2": 0.38, "r²SCAN+rVV10": 0.52, "optB88-vdW": 0.32, "RPBE": 0.39, "range": "0.20 eV, 50% of their mean size (0.20 eV without RPBE)"}, "reaction_energy_eV": {"rev-vdW-DF2": 0.27, "r²SCAN+rVV10": 0.35, "optB88-vdW": 0.2, "RPBE": 0.24, "range": "0.15 eV, 57% of their mean size (0.15 eV without RPBE)", "signs": "agree"}, "rates": {"about": "By transition-state theory, at kT/h over the highest in free energy of the top and the two sides, with no tunnelling, diffusion or count of equivalent paths. Where two fragments meet, a constant is per site, and is to be multiplied by both coverages. The adsorbate's atoms vibrate harmonically on a rigid slab, with imaginary modes and those under 50 cm⁻¹ raised to that, which understates the entropy of what is loosely bound.", "°C": [200, 300, 400], "forward": {"rev-vdW-DF2_zero_point_change_to_the_top_eV": -0.01, "rev-vdW-DF2_prefactor_over_the_top_at_300_°C_per_s": "4.6e+12", "log10_rate_constant_per_s": {"rev-vdW-DF2": [8.7, 9.4, 9.9], "r²SCAN+rVV10": [7.3, 8.2, 8.9], "optB88-vdW": [9.3, 9.9, 10.3], "RPBE": [8.6, 9.3, 9.8], "range": [2.0, 1.7, 1.4], "range_without_RPBE": [2.0, 1.7, 1.4]}}, "backward": {"rev-vdW-DF2_zero_point_change_to_the_top_eV": -0.01, "rev-vdW-DF2_prefactor_over_the_top_at_300_°C_per_s": "5.8e+12", "log10_rate_constant_per_s": {"rev-vdW-DF2": [11.7, 11.9, 12.1], "r²SCAN+rVV10": [11.1, 11.4, 11.6], "optB88-vdW": [11.6, 11.8, 12.0], "RPBE": [11.3, 11.6, 11.8], "range": [0.6, 0.5, 0.5], "range_without_RPBE": [0.6, 0.5, 0.5]}}}, "in_rev-vdW-DF2": {"apart": {"P2*": "P to 1 Co and 2 Si (×2)", "P*": "P to 1 Co and 3 Si"}, "along_the_path": {"before": {"eV_against_the_top_on_the_structures_mesh": -0.4, "parting_P1–P2_Å": 2.34, "bonded": "P to 1 Co and 2 Si (×2)"}, "top": {"eV_against_the_top_on_the_structures_mesh": 0.0, "parting_P1–P2_Å": 3.27, "bonded": "P to 1 Co and 3 Si; P to 1 Co and 2 Si"}, "after": {"eV_against_the_top_on_the_structures_mesh": -0.15, "parting_P1–P2_Å": 3.84, "bonded": "P to 1 Co and 3 Si (×2)"}}, "at_the_top": {"bonds_to_the_slab_Å": {"P1–Co(s)": [2.27], "P1–Si(s)": [2.39, 2.41, 2.68], "P2–Co(s)": [2.24], "P2–Si(s)": [2.34, 2.45]}, "bader_charge_e": -1.05, "bader_charges_e": {"P1": -0.54, "P2": -0.51}, "work_function_eV": {"clean": 5.15, "with_it": 5.25}, "d_band_centre_of_the_bonded_atoms_when_clean_eV": -1.26, "largest_move_of_a_slab_atom_Å": 0.22, "wavenumbers_cm-1": "66 131 177 195 309 318", "structure_Å": "P1 0.00 0.00 1.42; P2 1.77 2.75 1.51; Co(s) -0.18 -0.03 -0.83; Si(s) 1.69 -1.10 0.15; Si(s) -0.19 2.07 0.21; Si(s) -2.02 -1.14 0.08; Co(s) 1.66 3.23 -0.68; Si(s) 3.57 2.07 0.18"}}, "doubts": ["Some of these results are doubtful; see the notes after them."], "notes_on_the_results": {"doubts": ["On a rigid slab the saddle has no imaginary mode, so its lowest one is left out of the rates."]}, "run_times": ["a search for a fragment's poses with the learned potential PET-MAD (110 atoms): 182 s on 16 vCPUs (AMD EPYC).", "a search for a step's saddles with the learned potential PET-MAD (110 atoms): 1,286 s on 16 vCPUs (AMD EPYC).", "rev-vdW-DF2 search for a saddle and its ends in our DFT code, with the learned potential PET-MAD choosing the steps (110 atoms): 794 s on 16 vCPUs (Intel Xeon).", "rev-vdW-DF2 relaxation of a slab in our DFT code (108 atoms): 32 s on 16 vCPUs (AMD EPYC).", "rev-vdW-DF2 single point on a slab in our DFT code, with a search for lower electronic states, 3 runs (108 to 110 atoms): 21 to 331 s each on 16 vCPUs (AMD EPYC).", "r²SCAN+rVV10 single point on a slab in our DFT code, with a search for lower electronic states, 2 runs (108 to 110 atoms): 125 to 135 s each on 16 vCPUs (AMD EPYC).", "optB88-vdW single point on a slab in our DFT code, with a search for lower electronic states, 2 runs (108 to 110 atoms): 38 to 74 s each on 16 vCPUs (AMD EPYC, Intel Xeon).", "RPBE single point on a slab in our DFT code, with a search for lower electronic states, 2 runs (108 to 110 atoms): 31 to 49 s each on 16 vCPUs (AMD EPYC, Intel Xeon).", "searches for saddles and their ends with a learned potential, and not DFT (110 atoms): 21 s on one shared H100.", "rev-vdW-DF2 force constants of an adsorbate by finite differences in our DFT code (110 atoms): 205 s on 16 vCPUs (Intel Xeon)."]}